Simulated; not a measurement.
{"subject": "Diffusion of one Cu adatom at a close-packed step, with Ta in every second site of its edge, of Cu(100)", "series": ["Cu adatoms at a close-packed step of Cu(100), with a solute in its edge, in which the solute changes"], "substrate": "The cell has Cu₇₈Ta₂ and one adatom, in 10.08 × 11.55 Å at 84°, and is 22.9 Å high. It was cut from the fcc crystal (a = 3.564 Å in PBEsol), with close-packed rows along x, and its lowest 40 atoms are held. The slab is the vicinal (9 1 1) face, whose straight steps have no kinks and lie only four or five rows apart. The added element's arrangement is a chosen model, and wasn't compared with others, such as mixed, clustered or misfitted ones. The clean slab was relaxed in each semilocal method, also from one random shake, which found nothing lower by over 0.02 eV. No other reconstruction was tried, whatever the real face does.", "method": {"PBEsol": "Plane-wave PAW in the DFT code, with a cutoff of 420 eV (the middle of a smooth one), 3 × 3 k-points centred on Γ, Gaussian smearing of 0.15 eV extrapolated to zero, and a dipole correction. Sites and saddles were run without spin, unless a test of each found a lower magnetic state. Each site and saddle is converged to 0.03 eV/Å on DFT's own forces, and each saddle's DFT curvature along its path is negative or nearly zero, unless a doubt says otherwise. Forces had an SCF tolerance of 1e-6 eV an atom, which is looser than the default. Each energy had the default, and the program's search for lower electronic states. In a magnetic slab that search keeps the order of the slab's moments.", "r²SCAN+rVV10": "Converged in the same way at its own lattice constant (-0.1%), with a cutoff of 450 eV. Its points began at PBEsol's, and it had no search of its own for other sites or paths.", "RPBE": "Converged in the same way at its own lattice constant (+3.1%), with a cutoff of 420 eV. Its points began at PBEsol's, and it had no search of its own for other sites or paths.", "search": "The learned potential PET-MAD-S v1.6.0, corrected to this case's 49 PBEsol points, proposed the structures. From 34 unlike places it found 8 sites and traced 14 paths between sites, and 4 exchanges with one surface atom, of which DFT followed the lowest if it came within about 0.6 eV of the hops. Every energy here is DFT's, but which sites a saddle joins, and the stability of each point in other directions, rest on that corrected potential.", "left_out": "The energies have no zero-point or thermal part, and no spin–orbit coupling. The cell is neutral, and the surface has no defects but those named."}, "known_errors": ["Against 5 measured barriers along steps, r²SCAN+rVV10's median error is 35% (0.27 eV), and against 10 measured Ehrlich–Schwoebel barriers it is 0.15 eV (120% of their mean size), with 0.68 eV the worst. PBEsol's are 39% and 136%, and RPBE's 30% and 98%. Always guessing the median measured value would err by 18% and 0.05 eV (44%), so both miss our marks. It was noticed afterwards that one measured descent probably counts from a trap at the step's brink. Counted so, r²SCAN+rVV10's median error falls to 0.10 eV (85%), which still misses. Real steps have kinks, at which descent can be easier. On flat faces, mostly of metals, r²SCAN+rVV10's barriers have a median error of 26% against 87 measurements, which misses our mark of 20%.", "Against 26 measured adsorption energies of metal atoms, nearly all on metals, r²SCAN+rVV10's median error is 26% (0.53 eV; always guessing the measured median gives 15%), and it binds too strongly in 21. That misses our mark of 10%.", "A harder search from other starts, begun on another potential, was made for 7 random cases of this sort (1 slower one had not ended, and may do worse). It changed none of 27 barriers by over 0.03 eV, and 1 more had a value in only one of the searches. Rearranged structures are only met by chance, and it met one over 0.1 eV below the usual search's lowest in none of those cases.", "In 4 random cases at steps, one more layer with a finer k-mesh and more vacuum changed barriers by a mean of 0.02 eV (4% of their mean size) and at most 0.05 eV, and adsorption energies by a mean of 0.01 eV (1% or less of their mean size) and at most 0.01 eV. It changed one case's Ehrlich–Schwoebel barriers by more, from +0.09 to -0.06 eV by a hop, and from -0.07 to -0.16 by exchange. Wider terraces weren't tried. "], "meanings": "An adsorption energy is from the clean slab and the free atom, and is negative where the atom binds. The terrace's hop runs along the step, between the first and second rows behind the edge's own. A barrier for descending counts from the lowest site at the brink, or from the terrace's if the brink has none. An Ehrlich–Schwoebel barrier is the descent's saddle less that of the terrace's hop. In an exchange the adatom takes the place of an atom of the edge, and pushes it out to the step's foot. Exchange on the terrace and along the foot isn't covered, though on some (100) faces it is the terrace's easier move.", "doubts": ["Some of these results are doubtful; see the notes after them."], "energies_eV": {"barrier for hopping on the terrace": {"PBEsol": 0.684, "r²SCAN+rVV10": 0.675, "RPBE": 0.557}, "barrier for hopping along the step's foot": {"PBEsol": 0.26, "r²SCAN+rVV10": 0.296, "RPBE": 0.131}, "barrier for descending by a hop": {"PBEsol": 0.677, "r²SCAN+rVV10": 0.656, "RPBE": 0.469}, "Ehrlich–Schwoebel barrier, by a hop": {"PBEsol": -0.258, "r²SCAN+rVV10": -0.236, "RPBE": -0.406}, "barrier for descending by exchange": {"PBEsol": 0.175, "r²SCAN+rVV10": 0.144, "RPBE": 0.144}, "Ehrlich–Schwoebel barrier, by exchange": {"PBEsol": -0.76, "r²SCAN+rVV10": -0.748, "RPBE": -0.731}, "energy at the step's foot, from the terrace": {"PBEsol": -0.475, "r²SCAN+rVV10": -0.513, "RPBE": -0.355}, "adsorption energy at the step's foot": {"PBEsol": -3.908, "r²SCAN+rVV10": -3.996, "RPBE": -2.922}}, "agreement_between_methods": ["The barrier for hopping along the step's foot spans 0.165 eV among these 3 methods, or 72% of their mean size.", "The adsorption energy at the step's foot spans 1.074 eV among these 3 methods, or 30% of their mean size.", "Of descent by a hop and descent by exchange, descent by exchange is lower in PBEsol, r²SCAN+rVV10 and RPBE.", "They agree on the sign of each energy that more than one of them gives."], "rates_per_second": {"about": "At 25, 100, 250 and 400 °C, for crossing one copy of that saddle from the site that its barrier counts from, by transition-state theory with no tunnelling or recrossing. Every method takes PBEsol's prefactors, which treat the adatom alone, on a held slab, as a quantum harmonic oscillator. The prefactors haven't been checked against measurements, and an error of 0.1 eV in a barrier changes a rate 49-fold at 25 °C and 5.6-fold at 400 °C.", "hopping on the terrace": {"prefactor": "3.7e12, 3.7e12, 3.7e12, 3.7e12 (from vibrations of 3.8, 4.0 and 5.2 THz at the site, and 3.8 and 5.6 THz across the saddle)", "PBEsol": "1.0e1, 2.1e3, 9.5e5, 2.8e7", "r²SCAN+rVV10": "1.5e1, 2.8e3, 1.2e6, 3.3e7", "RPBE": "1.4e3, 1.1e5, 1.6e7, 2.5e8", "fastest_over_slowest": "1.4e2, 52, 17, 8.9"}, "hopping along the step's foot": {"prefactor": "3.4e12, 3.4e12, 3.4e12, 3.4e12 (from vibrations of 3.2, 4.2 and 5.3 THz at the site, and 3.8 and 5.6 THz across the saddle)", "note": "The barrier is under 3 kT from 250 °C in RPBE. The motion is then no longer by separate hops, and the rate is only a scale.", "PBEsol": "1.4e8, 1.1e9, 1.1e10, 3.8e10", "r²SCAN+rVV10": "3.4e7, 3.4e8, 4.8e9, 2.1e10", "RPBE": "2.1e10, 5.8e10, 1.9e11, 3.5e11", "fastest_over_slowest": "6.2e2, 1.7e2, 39, 17"}, "descending by a hop": {"prefactor": "4.0e12, 4.0e12, 4.0e12, 4.0e12 (from vibrations of 3.1, 4.1 and 5.3 THz at the site, and 3.1 and 5.6 THz across the saddle)", "PBEsol": "1.5e1, 2.9e3, 1.2e6, 3.4e7", "r²SCAN+rVV10": "3.3e1, 5.6e3, 1.9e6, 4.9e7", "RPBE": "4.8e4, 1.9e6, 1.2e8, 1.2e9", "fastest_over_slowest": "3.3e3, 6.4e2, 1.0e2, 36"}, "descending by exchange": {"prefactor": "3.7e12, 3.7e12, 3.7e12, 3.7e12 (assumed to be that for hopping on the terrace, so these rates may be tenfold off or more)", "note": "The barrier is under 3 kT from 400 °C in r²SCAN+rVV10 and RPBE. The motion is then no longer by separate hops, and the rate is only a scale.", "PBEsol": "4.1e9, 1.6e10, 7.6e10, 1.8e11", "r²SCAN+rVV10": "1.4e10, 4.2e10, 1.5e11, 3.1e11", "RPBE": "1.4e10, 4.2e10, 1.5e11, 3.1e11", "fastest_over_slowest": "3.3, 2.6, 2, 1.7"}}, "sites_and_saddles_in_PBEsol": {"terrace site": {"nearest_neighbours_A": "1 Cu at 2.34, 1 Cu at 2.38, 1 Cu at 2.39, 1 Cu at 2.40", "distance_beyond_the_edge's_row_A": -3.79, "height_over_the_edge's_row_A": 1.63, "most_displaced_atom_of_the_slab": "Cu, by 0.07 Å", "adatom's_Bader_charge_e": -0.02, "adatom's_Hirshfeld_moment_muB": 0.0, "change_in_the_work_function_eV": -0.11, "atoms_around_the_adatom_A": "Cu 0.00 0.00 0.00; Cu -1.30 1.41 -1.35; Cu 1.29 -1.02 -1.72; Cu 1.31 1.55 -1.26; Cu -1.28 -1.07 -1.72; Cu 0.01 0.50 -3.28; Cu 0.00 -1.99 -3.65; Cu 2.51 0.49 -3.28; Cu -0.01 2.98 -2.90; Ta -1.27 3.87 -0.87; Cu -2.53 0.50 -3.28"}, "saddle on the terrace": {"energy_over_the_terrace_site_eV": 0.684, "nearest_neighbours_A": "2 Cu at 2.28", "distance_beyond_the_edge's_row_A": -3.78, "height_over_the_edge's_row_A": 1.88, "most_displaced_atom_of_the_slab": "Cu, by 0.09 Å", "adatom's_Bader_charge_e": 0.01, "adatom's_Hirshfeld_moment_muB": 0.0, "change_in_the_work_function_eV": -0.16, "adatom's_rough_share_of_the_motion_along_the_path": 0.93, "atoms_around_the_adatom_A": "Cu 0.00 0.00 0.00; Cu 0.00 1.65 -1.57; Cu 0.00 -1.00 -2.05; Cu 2.48 1.36 -1.57; Cu -2.49 1.37 -1.57; Cu 2.49 -1.05 -1.96; Cu -2.50 -1.05 -1.96; Cu -1.26 0.52 -3.54; Cu 1.26 0.52 -3.54; Cu 0.00 -3.46 -2.38"}, "site at the brink": {"energy_over_the_terrace_site_eV": -0.251, "nearest_neighbours_A": "1 Cu at 2.37, 1 Cu at 2.42, 1 Cu at 2.46, 1 Ta at 2.50", "distance_beyond_the_edge's_row_A": -1.37, "height_over_the_edge's_row_A": 1.74, "most_displaced_atom_of_the_slab": "Cu, by 0.14 Å", "adatom's_Bader_charge_e": -0.17, "adatom's_Hirshfeld_moment_muB": 0.0, "change_in_the_work_function_eV": -0.01, "atoms_around_the_adatom_A": "Cu 0.00 0.00 0.00; Cu 1.21 -0.93 -1.82; Cu 1.10 1.62 -1.43; Cu -1.37 -1.01 -1.77; Ta -1.46 1.52 -1.35; Cu -0.15 0.62 -3.37; Ta 3.61 1.45 -1.35; Cu 2.37 0.62 -3.38; Cu -0.13 -1.88 -3.74"}, "saddle of the descent by a hop": {"energy_over_the_terrace_site_eV": 0.425, "nearest_neighbours_A": "1 Cu at 2.32, 1 Ta at 2.49", "distance_beyond_the_edge's_row_A": 0.74, "height_over_the_edge's_row_A": 1.96, "most_displaced_atom_of_the_slab": "Ta, by 0.06 Å", "adatom's_Bader_charge_e": -0.2, "adatom's_Hirshfeld_moment_muB": 0.0, "change_in_the_work_function_eV": -0.05, "adatom's_rough_share_of_the_motion_along_the_path": 0.99, "atoms_around_the_adatom_A": "Cu 0.00 0.00 0.00; Cu -1.01 -0.45 -2.03; Ta 1.55 -0.58 -1.86; Cu 0.29 1.09 -3.43; Cu -1.00 -2.92 -2.35; Ta -3.51 -0.57 -1.90; Cu 1.52 -3.06 -2.41; Cu 0.27 -1.45 -3.92"}, "saddle of the descent by exchange": {"energy_over_the_terrace_site_eV": -0.076, "nearest_neighbours_A": "1 Cu at 2.31, 1 Cu at 2.34, 1 Ta at 2.50, 1 Cu at 2.58", "distance_beyond_the_edge's_row_A": -1.11, "height_over_the_edge's_row_A": 1.52, "most_displaced_atom_of_the_slab": "Cu, by 0.84 Å", "adatom's_Bader_charge_e": -0.18, "adatom's_Hirshfeld_moment_muB": 0.0, "change_in_the_work_function_eV": 0.12, "adatom's_rough_share_of_the_motion_along_the_path": 0.36, "atoms_around_the_adatom_A": "Cu 0.00 0.00 0.00; Cu 0.93 -1.28 -1.68; Cu 0.67 2.05 -0.91; Ta -1.82 1.26 -1.16; Cu -1.61 -1.26 -1.57; Cu -0.47 0.35 -3.14; Ta 3.05 1.14 -1.18; Cu 1.99 0.31 -3.24; Cu 3.37 -1.32 -1.67; Cu -0.59 2.88 -2.77"}, "site at the step's foot": {"energy_over_the_terrace_site_eV": -0.475, "nearest_neighbours_A": "1 Cu at 2.38, 1 Cu at 2.39, 1 Cu at 2.41, 1 Cu at 2.47, 1 Cu at 2.48", "distance_beyond_the_edge's_row_A": 2.39, "height_over_the_edge's_row_A": -0.04, "most_displaced_atom_of_the_slab": "Cu, by 0.10 Å", "adatom's_Bader_charge_e": -0.02, "adatom's_Hirshfeld_moment_muB": 0.0, "change_in_the_work_function_eV": -0.04, "atoms_around_the_adatom_A": "Cu 0.00 0.00 0.00; Cu 1.32 -0.86 -1.79; Cu -1.32 -0.87 -1.79; Cu 0.00 -2.39 -0.31; Cu -1.27 1.60 -1.39; Cu 1.26 1.63 -1.38; Cu 0.00 0.65 -3.37; Ta 2.52 -2.49 -0.17; Ta -2.52 -2.49 -0.17; Cu 0.00 -1.84 -3.75"}, "saddle along the step's foot": {"energy_over_the_terrace_site_eV": -0.216, "nearest_neighbours_A": "1 Cu at 2.30, 1 Cu at 2.50, 1 Cu at 2.54, 1 Ta at 2.58", "distance_beyond_the_edge's_row_A": 2.21, "height_over_the_edge's_row_A": 0.29, "most_displaced_atom_of_the_slab": "Cu, by 0.20 Å", "adatom's_Bader_charge_e": -0.11, "adatom's_Hirshfeld_moment_muB": 0.0, "change_in_the_work_function_eV": 0.03, "adatom's_rough_share_of_the_motion_along_the_path": 0.86, "atoms_around_the_adatom_A": "Cu 0.00 0.00 0.00; Cu -0.24 -0.66 -2.19; Cu -0.25 1.83 -1.69; Cu -1.47 -2.00 -0.54; Ta 1.05 -2.31 -0.45; Cu 2.26 -0.61 -1.98; Cu 2.24 1.82 -1.69; Cu -2.79 -0.61 -2.04; Cu -2.77 1.83 -1.72; Cu 1.02 0.88 -3.67; Cu -0.24 -3.15 -2.49; Cu -1.52 0.88 -3.67"}}, "clean_surface": {"work_function_eV": {"PBEsol": 4.34, "r²SCAN+rVV10": 4.34, "RPBE": 4.1}, "largest_Hirshfeld_moment_of_an_atom_muB": {"PBEsol": 0.0, "r²SCAN+rVV10": 0.67, "RPBE": 0.0}}, "free_atom": {"moment_muB": {"PBEsol": 1.0, "r²SCAN+rVV10": 1.0, "RPBE": 1.0}}, "notes_on_the_results": {"doubts": ["The clean slab is magnetic in r²SCAN+rVV10 (up to 0.67 μB on an atom), but not in PBEsol and RPBE. That magnetism may be an error of the functional, which its values then carry."]}, "run_times": ["r²SCAN+rVV10 relaxation of a bulk metal in the DFT code (1 atoms): 8 s on 8 vCPUs (AMD EPYC).", "r²SCAN+rVV10 relaxation of a clean slab (80 atoms): 1,514 s on 16 vCPUs (AMD EPYC).", "PBEsol relaxation of a bulk metal in the DFT code (1 atoms): 7 s on 8 vCPUs (AMD EPYC).", "PBEsol relaxation of a clean slab, 2 runs (80 atoms): 239 to 1,347 s each on 16 vCPUs (Intel Xeon).", "search for sites and paths on the learned potential PET-MAD-S v1.6.0 (81 atoms): 654 s on 8 vCPUs (AMD EPYC).", "PBEsol single points that steer the search in the DFT code, 7 runs (81 atoms): 111 to 241 s each on 16 vCPUs (AMD EPYC, Intel Xeon).", "search for sites and paths on the learned potential PET-MAD-S v1.6.0, corrected to the DFT points so far, 5 runs (81 atoms): 261 to 868 s each on 8 vCPUs (AMD EPYC, Intel Xeon).", "PBEsol points that settle a minimum, and its search for lower states, in the DFT code, 4 runs (81 atoms): 235 to 447 s each on 16 vCPUs (AMD EPYC, Intel Xeon).", "PBEsol points that settle a saddle, and its search for lower states, in the DFT code, 7 runs (81 atoms): 309 to 626 s each on 16 vCPUs (AMD EPYC, Intel Xeon).", "PBEsol single point of a clean slab, with the search for lower states, in the DFT code (80 atoms): 302 s on 16 vCPUs (AMD EPYC).", "PBEsol states of a free atom in the DFT code (1 atoms): 11 s on 8 vCPUs (AMD EPYC).", "PBEsol single points for the adatom's vibrations in the DFT code, 6 runs (81 atoms): 141 to 430 s each on 16 vCPUs (AMD EPYC, Intel Xeon).", "r²SCAN+rVV10 single point of a clean slab, with the search for lower states, in the DFT code (80 atoms): 1,581 s on 16 vCPUs (Intel Xeon).", "r²SCAN+rVV10 states of a free atom in the DFT code (1 atoms): 31 s on 8 vCPUs (AMD EPYC).", "r²SCAN+rVV10 points that settle a minimum, and its search for lower states, in the DFT code, 3 runs (81 atoms): 525 to 785 s each on 16 vCPUs (AMD EPYC, Intel Xeon).", "r²SCAN+rVV10 points that settle a saddle, and its search for lower states, in the DFT code, 6 runs (81 atoms): 611 to 879 s each on 16 vCPUs (AMD EPYC).", "RPBE relaxation of a bulk metal in the DFT code (1 atoms): 6 s on 8 vCPUs (AMD EPYC).", "RPBE relaxation of a clean slab, 2 runs (80 atoms): 194 to 443 s each on 16 vCPUs (AMD EPYC, Intel Xeon).", "RPBE single point of a clean slab, with the search for lower states, in the DFT code (80 atoms): 318 s on 16 vCPUs (AMD EPYC).", "RPBE states of a free atom in the DFT code (1 atoms): 11 s on 8 vCPUs (AMD EPYC).", "RPBE points that settle a minimum, and its search for lower states, in the DFT code, 3 runs (81 atoms): 319 to 482 s each on 16 vCPUs (AMD EPYC).", "RPBE points that settle a saddle, and its search for lower states, in the DFT code, 6 runs (81 atoms): 363 to 1,019 s each on 16 vCPUs (AMD EPYC, Intel Xeon)."]}